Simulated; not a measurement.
{"formula": "NaMo3O8", "space_group": "C2/m", "property": "magnetic ground state among collinear orders", "method": {"name": "r²SCAN+U (U = 2.7 eV on Mo)", "program": "dft", "known_error": "On oxides and halides with a U in our tests, it told rightly whether a magnet has a net moment or is an antiferromagnet in 158 of 184, missed measured ordered moments by 0.3 μB on average, and gave an order to 10 of 11 that really have none. Its competing phases and elements may have used any of our builds. Put on one zero, their energies agreed within 0.13 meV per atom in nine of ten, but about one magnetic run in fifty ended in another state."}, "notes": ["The moments are spins alone, and a site's is that within a sphere whose radius is about 0.4 of its atom's shortest bond. That holds only a third to three quarters of a 4d or 5d ion's spin.", "A label such as Mo1 counts that element's sites, in the structure's order.", "The gap in r²SCAN+U may be too narrow, but a U on Mo or W can also open a gap in a crystal that is really a metal."], "caution": "Some of these results are doubtful; see the notes after them.", "values": {"magnetic_order": "antiferromagnetic", "kind_of_order_is_decided_in_this_method": true, "net_moment_μB_per_formula_unit": 0.0, "site_moments_μB": {"Mo1": [1.67, -1.67]}, "list_of_orders": [{"order": "the ground state's order (spins opposed in half of the Mo1–Mo1 pairs at 5.42 Å and all at 6.85 Å)", "energy_meV_per_magnetic_atom": -6.5}, {"order": "spins opposed in half of the Mo1–Mo1 pairs at 5.42 Å and none at 6.85 Å", "energy_meV_per_magnetic_atom": -6.4}, {"order": "spins opposed in none of the Mo1–Mo1 pairs at 5.42 Å and all at 6.85 Å", "energy_meV_per_magnetic_atom": 0.0}, {"order": "parallel spins", "energy_meV_per_magnetic_atom": 0}, {"order": "spins opposed in all of the Mo1–Mo1 pairs at 5.42 Å and all at 6.85 Å", "energy_meV_per_magnetic_atom": 3.4}]}, "structure": {"cell": {"a": 9.092, "b": 5.892, "c": 6.847, "beta": 91.84}, "sites": [["Na", "2a", 0, 0, 0], ["Mo", "2c", 0, 0, 0.5], ["Mo", "4i", 0.3539, 0, 0.2595], ["O", "4i", 0.2237, 0, 0.4453], ["O", "4i", 0.2646, 0, 0.0354], ["O", "8j", 0.0328, 0.2491, 0.719]], "relaxed_in": "r²SCAN+U (U = 2.7 eV on Mo)", "starting_structure": "a calculated one from the Alexandria database"}, "ground_state": {"method": "r²SCAN+U", "program": "dft", "energy_above_hull_meV_per_atom": 19}, "notes_on_the_results": {"notes": ["By their coarse meshes of k-points, the list's energies can be several meV off.", "Spins are opposed in half of the Mo1–Mo1 pairs at 5.42 Å and in all at 5.89 Å. The spins form alternating (1 1 −1) layers, 4.0 Å apart.", "This is the lowest state found from seven collinear starts. The list's distances and energies, per magnetic atom, are from rougher runs with fewer k-points, on the structure relaxed from parallel spins. With the full k-points, and relaxed only where that promised a gain, this state lies 6.4 meV per magnetic atom below parallel spins. Relaxing this order promised next to no gain, so its structure is the one to which the parallel start relaxed. The list leaves out further states, from +3.4 up. The atoms that count as magnetic here are 1/3 of the Mo."]}}